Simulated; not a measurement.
{"formula": "CePtSi", "space_group": "I4_1md", "property": "a calculation that gave no result", "of": {"calculation": "small strains"}, "method": {"name": "small strains, for the crystal as relaxed in r²SCAN", "program": "The DFT code for the ground state"}, "notes": ["The remaining notes are on the crystal's structure and ground state.", "r²SCAN leaves the 4f electron of trivalent Ce at the Fermi level, which can make an insulator a metal. A partly filled 4f shell has several states in r²SCAN, and a calculation can end in one that is up to 0.1 eV per atom above the lowest.", "r²SCAN can give a metal moments that are too large, or that the real one lacks, and can choose the wrong order."], "caution": "The crystal's structure or ground state is in some doubt; see the notes after the results.", "structure": {"cell": {"a": 4.195, "c": 14.569}, "sites": [["Ce", "4a", 0, 0, 0], ["Pt", "4a", 0, 0, 0.4127], ["Si", "4a", 0, 0, 0.5799]], "relaxed_in": "r²SCAN", "starting_structure": "a calculated one from the Materials Project"}, "ground_state": {"method": "r²SCAN", "program": "dft", "energy_above_hull_meV_per_atom": 0, "magnetic_order": "antiferromagnetic", "kind_of_order_is_decided_in_this_method": false}, "notes_on_the_results": {"notes": ["A strained cell's electrons did not reach self-consistency.", "The remaining notes are on the crystal's structure and ground state.", "The magnetic order is undecided, since the lowest states are too close to rank with confidence."]}, "run_times": {"this_calculation": ["r²SCAN relaxation in a fixed cell for the elastic constants, with its SCF unconverged, 18 runs (24 atoms, 6×6×6 k-mesh, spin-polarised): 15 to 41 min each on 16 vCPUs (AMD EPYC), summing to 8.5 h.", "r²SCAN relaxation in a fixed cell for the elastic constants, 4 runs (24 atoms, 6×6×6 k-mesh, spin-polarised): from 18 min (5 steps) to 46 min (4 steps) on 16 vCPUs (AMD EPYC), summing to 1.8 h.", "Together these used 165 vCPU-hours."]}}